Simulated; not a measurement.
{"formula": "Mg2MnSe3", "space_group": "Imm2", "property": "magnetic ground state among collinear orders", "method": {"name": "r²SCAN+rVV10", "program": "dft", "known_error": "On insulators without a U in our tests, it told rightly whether a magnet has a net moment or is an antiferromagnet in 124 of 135, missed measured ordered moments by 0.4 μB on average, and gave an order to 9 of 22 that really have none. Its competing phases and elements may have used one too. Put on one zero, their energies agreed within 0.13 meV per atom in nine of ten, but about one magnetic run in fifty ended in another state."}, "notes": ["The moments are spins alone, and a site's is that within a sphere whose radius is about 0.4 of its atom's shortest bond.", "Without a U, the gap in r²SCAN+rVV10 of a compound with moments on an open d shell can be several times too narrow."], "caution": "Some of these results are doubtful; see the notes after them.", "structure": {"cell": {"a": 4.164, "b": 12.519, "c": 5.9}, "sites": [["Mg", "4d", 0, 0.3338, 0], ["Mn", "2a", 0, 0, -0.0005], ["Se", "2b", 0, 0.5, 0.2555], ["Se", "4d", 0, 0.1653, 0.2475]], "relaxed_in": "r²SCAN+rVV10", "starting_structure": "a calculated one from the Alexandria database"}, "values": {"magnetic_order": "antiferromagnetic", "kind_of_order_is_decided_in_this_method": true, "net_moment_μB_per_formula_unit": 0.0, "site_moments_μB": {"Mn": [4.29, -4.29]}, "list_of_orders": [{"order": "the ground state's order (spins opposed in all of the Mn–Mn pairs at 4.18 Å, none at 5.89 Å and 2/3 at 7.23 Å)", "energy_meV_per_magnetic_atom": -37}, {"order": "spins opposed in all of the Mn–Mn pairs at 4.18 Å, all at 5.89 Å and 1/3 at 7.23 Å", "energy_meV_per_magnetic_atom": -37}, {"order": "spins opposed in none of the Mn–Mn pairs at 4.18 Å, all at 5.89 Å and 2/3 at 7.23 Å", "energy_meV_per_magnetic_atom": -1.0}, {"order": "spins opposed in none of the Mn–Mn pairs at 4.18 Å, none at 5.89 Å and 2/3 at 7.23 Å", "energy_meV_per_magnetic_atom": -0.6}, {"order": "parallel spins", "energy_meV_per_magnetic_atom": 0}]}, "ground_state": {"method": "r²SCAN+rVV10", "program": "dft", "energy_above_hull_meV_per_atom": 32}, "notes_on_the_results": {"notes": ["By their coarse meshes of k-points, the list's energies can be several meV off.", "Spins are opposed in all of the Mn–Mn pairs at 4.16 Å and in none at 5.90 Å. The spins form alternating (110) layers, 4.0 Å apart.", "This is the lowest state found from five collinear starts. The list's distances and energies, per Mn, are from rougher runs with fewer k-points, on the structure relaxed from parallel spins. With the two compared states relaxed and with the full k-points, this state lies 38 meV per Mn below parallel spins."]}}